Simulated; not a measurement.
{"formula": "Mg3Al2", "space_group": "P4_132", "property": "barrier to an atom's migration", "of": {"atom": "Mg", "mechanism": "interstitial", "path": "the easiest"}, "method": {"name": "r²SCAN in a supercell, on paths from nudged elastic bands in the learned potential PET-MAD", "program": "The DFT code, with UPET 0.3.1 and ASE 3.30 for the paths", "known_error": "For self-interstitials in our tests, plain r²SCAN was within 0.06 eV of the measured barrier in four pure metals, and 0.8 eV above it in platinum."}, "notes": ["The barrier is the least energy, above the lowest form of one isolated interstitial, at which the hops that were found join into an endless path. The energy to make the interstitial, its binding to other defects, and zero-point motion are left out.", "The supercell has 80 atoms and repeats every 12.7 Å, with the crystal's lattice held. The interstitial is neutral, since the crystal is a metal.", "The potential's own figures, the hops' lengths, the neighbours at the saddle and the size corrections come from structures that the learned potential PET-MAD relaxed and DFT didn't. The potential was trained on r²SCAN.", "Each energy has its own size correction, for the strain between the defect and its periodic copies, which the potential finds in a cell of 320 atoms.", "The search follows a limited number of forms and hops, and can miss a lower path.", "Fixed settings of the search for hops, unless a run says otherwise: BFGS relaxes the defect's forms to 0.015 eV/Å or for 150 steps, whichever comes first. Each hop is first relaxed halfway along, in up to 5 of the roomiest ways past the atoms in between. Only hops that may bear on a barrier, and a few more, get a band, by one of those ways. Another way gets one only if its middle lies below that band's top, so a lower way can be missed. A band starts with 5 to 9 images between its ends, and has springs of 1 eV/Å² and the improved tangent. FIRE moves it to 0.3 eV/Å or for 25 steps, and then, with its top image climbing and looser limits for the others, to 0.04 eV/Å or for 80 steps. A band that passes a resting place is split there. A top image that hasn't settled is then moved on its own, by BFGS. A hop is given up if its ends relax to other places, if over 0.12 eV/Å is left on its top image, or if an atom jumps over 2.2 Å between images. In a larger cell BFGS relaxes each form and saddle to 0.01 eV/Å or for 110 steps, with a saddle kept from moving along its unstable mode, or along its band if none is found. It counts as lost there if its fastest atom's distance to one of its 4 nearest neighbours changes by over 0.3 Å. Any band still running 120 minutes into the search is stopped, and so is any relaxation at 180 minutes.", "Fixed settings of the denser bands in PET-MAD: up to 12 hops that still have no saddle, and may decide the easiest path or the barrier that was asked for, get such bands from two starts, and keep the lower. Those have 7 to 35 images between their ends, whatever number the run has set, and springs of 5 eV/Å². FIRE moves them whole for up to 250 steps, and only then do their top images climb, by BFGS. They are given up 220 minutes into the search, and in this potential the search's other two limits on time are 180 minutes longer than usual.", "Fixed settings of DFT's correction of a hop: it takes up to 10 quasi-Newton steps, which start from the potential's force constants and move no atom over 0.2 Å. They end once the next is predicted to change the energy by under 0.02 eV, or 0.06 after the last that is allowed, and that change is added. A saddle whose first forces reach 0.15 eV/Å (rms) is also tested by a step off it, if any step is left."], "values": {"barrier_eV": 0.07, "path_crosses_the_crystal": "along ⟨100⟩, or along a like direction in a separate row", "hops_calculated_in_DFT": [{"between": "form A and form B", "atoms_move_by_Å": [1.48, 1.3], "saddle_above_the_lowest_form_eV": 0.07}, {"between": "form A and form B", "length_Å": 1.3, "saddle_above_the_lowest_form_eV": 0.08}, {"between": "form B and form B", "length_Å": 1.14, "saddle_above_the_lowest_form_eV": 0.08}, {"between": "form A and form B", "atoms_move_by_Å": [1.3, 1.19], "saddle_above_the_lowest_form_eV": 0.09}], "energy_above_the_lowest_form_eV": {"form A": 0.0, "form B": 0.07}, "neighbours_of_the_atom_that_moves_farthest": {"at_the_limiting_saddle": "6 Mg at 2.67 to 2.87 Å and 2 Al at 2.93 to 2.96 Å", "nearest_other_atom_there": "Al at 3.60 Å"}, "size_correction_in_the_barrier_eV": -0.02, "by_the_learned_potential_alone": {"barrier_eV": 0.04, "energies_along_the_limiting_hop_without_size_correction_eV": [0.0, 0.03, 0.04, 0.04, 0.05, 0.04, 0.04], "limiting_hop_bows_by_Å": 0.5}}, "structure": {"cell": {"a": 7.334}, "sites": [["Mg", "12d", 0.125, 0.2042, 0.4542], ["Al", "8c", 0.068, 0.068, 0.068]], "relaxed_in": "r²SCAN", "starting_structure": "a calculated one from the Open Quantum Materials Database"}, "ground_state": {"method": "r²SCAN", "program": "dft", "energy_above_hull_meV_per_atom": 0, "magnetic_order": "none"}, "notes_on_the_results": {"notes": ["As the potential relaxes it, without DFT, the interstitial can rest in several forms. Form A is a pair of Mg atoms 2.64 Å apart, in place of one on a site of Mg. Form B, which is 0.04 eV higher, is at (0.31, 0.38, 0.44), with 6 Mg at 2.63 to 2.84 Å and 4 Al at 3.00 to 3.43 Å.", "For the lowest interstitial, the limiting saddle, the other form and the other saddles, DFT's energy is that of a structure which the potential relaxed and DFT didn't, since DFT's forces on it were already small.", "On the potential's interstitial and saddle, r²SCAN found forces of 0.03 eV/Å (rms), for which the change from relaxing, under 0.02 eV, was only estimated.", "Joining hops into one network in all three directions takes 0.08 eV, by a calculation that rests partly on structures which only the potential relaxed.", "In the supercell the potential has 0.05 eV for the saddle that limits its own easiest path, and on the same structures, with no atom moved, a second potential, PET-OMat, has 0.07 eV."]}, "run_times": {"this_property": ["The learned potential PET-MAD, relaxations and nudged elastic bands for an interstitial's hops, then single points of the smaller cell in PET-OMat (81 atoms, at least 4 paths, minima and saddles relaxed again with 321 atoms): 3.8 min on 16 vCPUs (AMD EPYC).", "The learned potential PET-MAD, finite-difference Hessian to precondition DFT's steps, 6 runs (81 atoms): 54 s to 1.8 min each on 4 vCPUs, summing to 6.8 min.", "r²SCAN single point, 6 runs (81 atoms, 32 k-points): 55 to 65 s each on 16 vCPUs (AMD EPYC), summing to 6.0 min.", "Together these used 3.0 vCPU-hours."]}}